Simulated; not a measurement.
{"formula": "TbN", "space_group": "Fm-3m", "property": "relaxed structure and ground state", "method": {"name": "r²SCANh", "program": "our DFT code", "in_general": "The crystal is relaxed with density functional theory in our DFT code, a plane-wave PAW code, using r²SCANh, a hybrid of r²SCAN with a tenth of exact exchange, with spin. DFT starts from a learned potential's guess (PET-MAD or PET-OMat) where that lies near the starting structure, and from the starting structure too where the guess goes far. A few collinear magnetic orders are tried wherever a moment survives, and the relaxation keeps the starting symmetry unless such an order lowers it. All this is at 0 K, for perfectly ordered crystals, without zero-point energy, spin–orbit coupling, a Hubbard U or long-range dispersion forces. Here r²SCAN relaxes each crystal first and searches its magnetic orders. r²SCANh then relaxes it again on a coarser k-mesh, and its energy is corrected to the usual mesh by the change that r²SCAN shows between the two. That leaves an error of about 2 meV per atom in an insulator, and up to 20 in a metal. Where both functionals give a crystal no moments and a gap of over 0.15 eV, and r²SCAN shows that the coarser mesh displaces its structure, that is corrected in the same way.", "caveats": ["Holding 4f in the core can leave false steps in formation energy against La and Lu, which keep it in the valence. We haven't measured them in r²SCANh. A frozen 4f shell overstates the lanthanides' contraction. In our r²SCAN tests against measured cells, insulators' volumes were typically 2% too large with Pr or Nd and 1 to 2% too small with Dy to Tm, against 0.5% too large with Y, La or Lu.", "Our PAW files hold the 4f electrons of Tb in the core, as those of a trivalent ion, so its 4f moments and levels are left out unless a method treats that shell by name."]}, "notes": ["Tb is calculated as trivalent, with its 4f electrons held in the core, so their moment and levels are left out. Its PAW file is pslibrary's, regenerated by Quantum ESPRESSO 7.5's atomic code with an added f projector that was set by agreement with VASP.", "Holding 4f in the core can leave false steps in formation energy against La and Lu, which keep it in the valence. We haven't measured them in r²SCANh. A frozen 4f shell overstates the lanthanides' contraction. In our r²SCAN tests against measured cells, insulators' volumes were typically 2% too large with Pr or Nd and 1 to 2% too small with Dy to Tm, against 0.5% too large with Y, La or Lu."], "structure": {"cell": {"a": 4.922}, "sites": [["Tb", "4a", 0, 0, 0], ["N", "4b", 0.5, 0.5, 0.5]], "relaxed_in": "r²SCANh", "starting_structure": "a measured one from the Crystallography Open Database", "before_relaxation": {"space_group": "Fm-3m", "cell": {"a": 4.933}, "sites": [["Tb", "4a", 0, 0, 0], ["N", "4b", 0.5, 0.5, 0.5]]}}, "values": {"volume_Å3_per_atom": 14.9, "density_g_per_cm3": 9.64, "formation_energy_eV_per_atom": -1.939, "band_gap_eV": 0.84, "least_direct_gap_eV": 1.17, "magnetic_order_without_4f_moments": "none"}, "measured": ["Measured at an unlisted temperature: a = 4.933 Å (Wyckoff, Crystal Structures, volume 1, 1963; COD 9008735). The relaxed volume is 0.7% smaller."], "notes_on_the_results": {"notes": ["Relaxed TbN: space group Fm-3m, 2 atoms in the primitive cell, 14.90 Å³ per atom, 9.64 g/cm³", "Neighbours: Tb has 6 N at 2.46 Å and 12 Tb at 3.48 Å [TbN₆ octahedron]. N has 6 Tb at 2.46 Å.", "Formation energy: −1.939 eV per atom, from hcp Tb (space group P6_3/mmc, with weak ferromagnetic 5d moments in r²SCANh) and N₂ molecules.", "Magnetism: no moments. Tb's 4f moment is left out, since its 4f electrons are held in the core.", "r²SCAN had relaxed the crystal to 14.94 Å³ per atom.", "Band gap (r²SCANh): 0.84 eV, indirect, from Γ to X. The least direct gap is 1.17 eV, at X. On this structure r²SCAN's gap is 0.31 eV, and its least direct gap is 0.62 eV."]}, "run_times": {"this_calculation": ["Our DFT code, r²SCAN single point, 7 runs (2 atoms): from 3 s (14×14×14 k-mesh) to 7 s (12×12×12 k-mesh) on 4 vCPUs, summing to 34 s.", "Our DFT code, r²SCAN relaxation (2 atoms, 9×9×9 k-mesh, 5 steps): 6 s on 4 vCPUs (AMD EPYC).", "Our DFT code, r²SCANh relaxation (2 atoms, 7×7×7 k-mesh, 4 steps): 28 s on 16 vCPUs (Intel Xeon).", "Our DFT code, r²SCAN single point with band energies, 2 runs (2 atoms, 9×9×9 k-mesh): 9 s (bands at 13 k-points) and 10 s (bands at 132 k-points) on 4 vCPUs (Intel Xeon).", "Our DFT code, r²SCANh single point (2 atoms, 8×8×8 k-mesh): 3 s on 16 vCPUs (AMD EPYC).", "Our DFT code, r²SCANh single point with band energies (2 atoms, 8×8×8 k-mesh, bands at 1 k-point): 30 s on 16 vCPUs (Intel Xeon).", "Together these used 20 vCPU-minutes."]}}